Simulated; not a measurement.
{"property": "capture of carriers at a defect's level", "host": "Hf₀.₅Zr₀.₅O₂ in hafnia's polar orthorhombic form, with Hf and Zr in alternate (001) planes", "formula": "HfZrO4", "space_group": "Pc", "defect": "Ti on a site of Hf next to an interstitial H", "symbol": "Ti_Hf–H_i", "level": "(+2/+1)", "series": ["Capture at the levels of Ti_Hf–H_i in Hf₀.₅Zr₀.₅O₂ in hafnia's polar orthorhombic form, with Hf and Zr in alternate (001) planes", "Capture at the (+2/+1) level of Ti_Hf in Hf₀.₅Zr₀.₅O₂ in hafnia's polar orthorhombic form, with Hf and Zr in alternate (001) planes, alone and with a neighbouring defect", "Capture at the (+2/+1) level of H_i in Hf₀.₅Zr₀.₅O₂ in hafnia's polar orthorhombic form, with Hf and Zr in alternate (001) planes, alone and with a neighbouring defect"], "method": "Every value is calculated by DFT, and not measured, in our plane-wave PAW DFT code. Each is under its method's name: the screened hybrid HSE06; DD-r²SCAN, which is r²SCAN with a share of 1/ε∞ = 0.205 of unscreened exact exchange; the middle-range hybrid HISS; or plain r²SCAN, whose gap is too narrow. The cell has 144 sites, on r²SCAN's lattice, with one mean-value k-point and smooth cutoffs centred on 510 eV (HSE06 and HISS) and 540 eV (DD-r²SCAN and r²SCAN). Each charge's start came from a search of many sites, shapes and spins in r²SCAN and HSE06, on an earlier build. HSE06 relaxed those starts. To find two states that a downhill path joins, one charge's structure is then given the other charge and relaxed. Each method relaxed both states at those spins, and followed each along the line through the minima, with closed shells kept unpolarised. Lower electronic states were searched for at both minima's structures, and not at the other points. The points take a looser SCF tolerance than the default, which moved a test's energy by under 0.2 meV. Where the carrier leaves its orbital on the defect, the difference of the two curves is extended as a straight line. Levels have Kumagai and Oba's correction (Phys. Rev. B 89, 195205), and count from that method's own band edges. The ions beyond the cell are added, as a second vibration that a point charge displaces, to the relaxation energies, Huang–Rhys factors, light, barriers and cross-sections. Cross-sections follow Alkauskas, Yan and Van de Walle (Phys. Rev. B 90, 075202), on each method's anharmonic curves. All take HSE06's electron–phonon coupling with the bands within 26 meV of the edge, uncorrected for the cell's charge, and a point charge's Sommerfeld factor at HSE06's harmonic mean mass. That analysis is by our own code. There is no spin–orbit coupling, dispersion term, vibrational entropy or narrowing of the gap by vibrations.", "lab_check": {"result": "This kind missed most of the marks that were set before it was compared with measurements. Only its levels passed. The figures are HSE06's, mostly for Si, Ge and GaN, and no gate oxide or silicon nitride was checked.", "levels": "Passed in HSE06 and DD-r²SCAN, and missed in the other two. 55 of 57 were found, and missed by 0.13 eV on average (10% of the gap), and by up to 0.67. DD-r²SCAN's missed by 0.13, HISS's by 0.18 and r²SCAN's by 0.28. Differences within a host missed by 0.14 eV, which is 90% of their mean size, though those over 0.2 eV had the right sign in 93% of pairs. The only three in oxides (Ga₂O₃ and ZnO) were all about 0.4 eV too shallow (34 to 71% of their depth). HSE06's gaps of GaN and AlN are 8% too narrow, and the other hybrids' 5 to 16% too wide. Oxides' gaps may be further off.", "relaxation_energies": "Missed. 20 were too large by 0.17 eV on average (53% of the measured mean), as an offset and not a factor, and the other hybrids' were larger still. In GaN about 0.07 eV of that comes from how the measured ones are defined. Changes within a host were good to 28%, and those over 0.1 eV had the right sign in 96% of pairs. Ten phonon energies were 37% too low, largely as they leave out the ions beyond the cell.", "light": "Missed. All 16 energies were too low, by 0.45 eV on average (17%; DD-r²SCAN's missed by 12% and HISS's by 11%) and by up to 1.3 in ZnO, though changes over 0.2 eV within a host all had the right sign. Ten widths in GaN were within 11% on average, but their order was unreliable.", "cross_sections": "Missed badly. 30 of 44 got a value. The 16 that release under three times their relaxation energy were off by a median factor of 10, and by up to 10⁵. The other 14 were off by a median factor of about 6,000, and by up to 10¹⁰ or more, nearly all too low, as were all 7 at attractive centres.", "barriers": "Missed. The cross-sections' own had a value for only 11, which missed by 0.02 eV on average, or as much as their size. Of the 16 classical barriers on the curves, 8 were under 0.1 eV, and the rest were 0.12 to 2.3 eV. So a high barrier or a small cross-section here doesn't show that the real capture is slow."}, "known_error": "A random sample, of 69 levels of 25 defects, was repeated in HSE06 in a cell about twice as large, at one k-point. In gaps over 2 eV the levels moved by 0.3% of the gap on average, the relaxation energies by 1.5% of their mean and the barriers by 5% of theirs. In narrower gaps those were 1.3%, 7% and 27%, the last mostly in a few cases. Cross-sections typically moved under twofold, but at worst by over 10⁵ (in Ge). By the later, fuller set of those repeats, about one in nine distances between the minima, and one in seven Huang–Rhys factors, moved by 10% or more. Searching 26 crossings in all coordinates changed their barriers by about 20% of their mean, and lowered 5 by over 0.1 eV. In a small cell, VASP's HSE06 repeated 172 sums of the two relaxation energies to 0.3% of their mean in the wider gaps, and to 0.5% in the narrower. In one more it ended in another electronic state, and was 55% higher. A barrier that rests on an extended curve is rough. Searching 61 defects again, with three times the random moves, found a lower state at 7 of their 183 stable charges (4%).", "definitions": "Q is the mass-weighted distance along the straight line from the higher charge's minimum (x = 0) to the lower's (x = 1). A charge's relaxation energy is its energy at the other's structure above its own minimum. Its phonon energy is from the cell's curvature along Q about that minimum, and its Huang–Rhys factor counts the phonons in its relaxation. A barrier on the curves is the least classical energy at which the two states meet, with the carrier at its band's edge. Tunnelling or a crossing off the line can make a real activation energy far lower, and a repulsive centre's field adds to it. Marcus's is (released − λ)²/4λ, for the mean relaxation energy λ, where the two are within twofold. A capture is inverted if it releases more than the final charge's relaxation energy. Light's energies are vertical ones, between the level and that band's edge. They're given where they lie in the gap and both charges keep the carrier on the defect, and don't show that it glows. A width is at half height, for a Gaussian. It takes one vibration along the line for all those in the cell, and so is narrower than they would give wherever soft and stiff ones both take part. A cross-section is for direct capture by many phonons alone, into one final structure, and is the coefficient over √(3kT/m), with the density-of-states mass. It leaves out capture through excited or hydrogen-like states, other vibrations, Auger capture and light, so a real one can be far larger. The carrier is taken to be in its band, though many oxides trap holes by themselves. A host's atom between the sites, with an empty site beside it, has sometimes just swung aside by about 1 Å, with its bonds whole. A small v is a vacancy.", "notes_with_values_in_HSE06_unless_they_name_another_method": ["In this host HSE06 traps a hole with no defect, about 0.35 eV from its band's edge. So a defect binds one only by as much as its level is deeper than that.", "Some of these results are doubtful; see the notes after them."], "band_gap_eV": {"HSE06": 5.62, "DD-r²SCAN": 6.33, "HISS": 6.49, "r²SCAN": 4.47}, "level_above_valence_band_eV": {"HSE06": 0.55, "DD-r²SCAN": 0.9, "HISS": 0.98, "r²SCAN": -0.09}, "distance_between_the_minima_u½Å": {"HSE06": 2.86, "DD-r²SCAN": 2.96, "HISS": 3.14, "r²SCAN": 2.4}, "longest_move_of_an_atom_Å": {"HSE06": 0.24, "DD-r²SCAN": 0.2, "HISS": 0.17, "r²SCAN": 0.18}, "part_of_each_relaxation_energy_from_ions_beyond_the_cell_eV": 0.29, "states": [{"charge": 2, "net_spin_μB": 1, "structure_in_HSE06": "One Ti lies on a 7-fold site of Hf, with 7 O at 1.89 to 2.39 Å and 1 H at 2.33 Å. One H lies between the sites, with 1 O at 0.97 Å. Those two atoms are 2.33 Å apart.", "relaxation_is_a_rough_one_from_an_extended_curve_in": "HSE06, DD-r²SCAN and r²SCAN", "relaxation_energy_eV": {"HSE06": 1.14, "DD-r²SCAN": 1.21, "HISS": 1.35, "r²SCAN": 1.0}, "phonon_energy_meV": {"HSE06": 32, "DD-r²SCAN": 31, "HISS": 31, "r²SCAN": 29}, "Huang_Rhys_factor": {"HSE06": 30.0, "DD-r²SCAN": 34.0, "HISS": 38.0, "r²SCAN": 28.0}}, {"charge": 1, "net_spin_μB": 0, "structure_in_HSE06": "One Ti lies on a 7-fold site of Hf, with 7 O at 1.85 to 2.29 Å and 1 H at 2.27 Å. One H lies between the sites, with 1 O at 0.97 Å. Those two atoms are 2.27 Å apart.", "relaxation_energy_eV": {"HSE06": 1.57, "DD-r²SCAN": 1.46, "HISS": 1.49, "r²SCAN": 1.18}, "phonon_energy_meV": {"HSE06": 37, "DD-r²SCAN": 34, "HISS": 33, "r²SCAN": 36}, "Huang_Rhys_factor": {"HSE06": 38.0, "DD-r²SCAN": 38.0, "HISS": 40.0, "r²SCAN": 28.0}}], "electron_capture": {"reaction": "Ti_Hf–H_i(+2) + e⁻ → Ti_Hf–H_i(+1)", "centre": "attractive", "energy_released_eV": {"HSE06": 5.07, "DD-r²SCAN": 5.43, "HISS": 5.51, "r²SCAN": 4.56}, "barrier_on_the_curves_eV": {"HISS": "over 2.5"}, "Marcus's_barrier_eV": {"HSE06": "over 2.5", "DD-r²SCAN": "over 2.5", "HISS": "over 2.5", "r²SCAN": "over 2.5"}, "emitted_light_eV": {"HSE06": 3.51, "DD-r²SCAN": 3.97, "HISS": 4.02, "r²SCAN": 3.38}, "its_width_at_0_K_eV": {"HSE06": 0.65, "DD-r²SCAN": 0.6, "HISS": 0.58, "r²SCAN": 0.59}, "doubts_on_the_cross_section": "In HSE06 the capture releases over three times its relaxation energy, where one vibration gives far too little, and other routes usually take over. An attractive centre often captures much faster through its hydrogen-like states.", "direct_multiphonon_cross_section_at_300_K_cm²": {"HSE06": "under 1e-24", "DD-r²SCAN": "under 1e-24", "HISS": "under 1e-24", "r²SCAN": "under 1e-24"}, "in_HSE06": {"coupling_eV_per_u½Å": 0.012, "coupling_taken_at": "Ti_Hf–H_i(+2)", "Sommerfeld_factor_at_300_K": 18.0}}, "hole_capture": {"reaction": "Ti_Hf–H_i(+1) + h⁺ → Ti_Hf–H_i(+2)", "centre": "repulsive", "energy_released_eV": {"HSE06": 0.55, "DD-r²SCAN": 0.9, "HISS": 0.98, "r²SCAN": -0.09}, "barrier_rests_on_an_extended_curve_in": "HSE06, DD-r²SCAN and r²SCAN", "barrier_on_the_curves_eV": {"DD-r²SCAN": 0.02, "HISS": 0.03}, "Marcus's_barrier_eV": {"HSE06": 0.12, "DD-r²SCAN": 0.04, "HISS": 0.03, "r²SCAN": 0.32}, "absorbed_light_that_frees_the_carrier_eV": {"HSE06": 2.11, "DD-r²SCAN": 2.36, "HISS": 2.47, "r²SCAN": 1.09}, "direct_multiphonon_cross_section_at_300_K_cm²": {"HSE06": 2.7e-17, "DD-r²SCAN": 3.7e-16, "HISS": 3e-16, "r²SCAN": 2.8e-21}, "its_range_among_the_hybrids_in_decades": 1.1, "in_HSE06": {"coupling_eV_per_u½Å": 0.044, "coupling_taken_at": "Ti_Hf–H_i(+2)", "Sommerfeld_factor_at_300_K": 0.016, "coefficient_at_300_K_cm³_per_s": 2e-10, "cross_section_cm²": {"150 K": 2.8e-18, "450 K": 8.5e-17}, "its_activation_energy_near_300_K_eV": 0.08}}, "agreement_between_methods": {"the_level_lies": {"in the gap's lower half": "HSE06, DD-r²SCAN and HISS", "outside the gap": "r²SCAN"}, "the_lower_barrier_on_the_curves_is": {"the hole's": "HSE06, DD-r²SCAN, HISS and r²SCAN"}, "the_electron's_capture_is": {"inverted": "HSE06, DD-r²SCAN, HISS and r²SCAN"}, "the_hole's_capture_is": {"not inverted": "HSE06, DD-r²SCAN, HISS and r²SCAN"}, "range_of_λ_among_the_hybrids_as_percent_of_its_mean": 6}, "atoms_in_HSE06": {"orbital_that_takes_the_carrier": "By Löwdin's projections at x = 0.5 and one k-point, which can make like atoms differ, it has 44% on O6 (mostly p) and 35% on O3 (mostly p), and 2% on the half of the atoms that is furthest from the defect.", "bonds_and_near_distances_that_change_most_Å_from_+2_to_+1": ["O3–O6 2.22 → 2.58", "O3–Hf1 2.547 → 2.243", "O7–Ti1 2.115 → 2.289", "Zr3–O6 2.335 → 2.180", "O1–Ti1 2.387 → 2.276", "O6–Hf2 2.157 → 2.065", "O2–Ti1 1.965 → 2.048"], "columns": "atom | place at x = 0, in Å from the defect's middle | move to x = 1, in Å | moments at x = 0 and 1, in μB | Bader charges likewise", "nearest_atoms": ["H1 | -0.16 0.31 1.11 | 0.00 0.00 -0.06 | 0.00 0.00 | 0.59 0.59", "Ti1 | 0.16 -0.31 -1.11 | 0.00 0.20 -0.05 | -0.03 0.00 | 2.42 2.42", "O1 | 0.60 0.88 0.91 | -0.01 0.01 -0.07 | 0.00 0.00 | -1.31 -1.32", "O2 | -1.10 -1.02 0.22 | 0.00 0.04 -0.01 | 0.00 0.00 | -1.34 -1.35", "O3 | -0.46 1.37 -1.72 | -0.23 0.08 0.03 | 0.43 0.00 | -1.03 -1.27", "O4 | 1.17 -1.42 -2.27 | -0.03 0.04 0.01 | 0.00 0.00 | -1.31 -1.32", "O5 | -1.38 -1.07 -2.25 | -0.03 0.01 -0.02 | 0.01 0.00 | -1.34 -1.35", "O6 | 1.72 0.94 -1.64 | 0.11 -0.04 -0.03 | 0.50 0.00 | -1.04 -1.33", "O7 | 1.41 -1.37 0.21 | 0.02 -0.01 0.03 | 0.00 0.00 | -1.36 -1.36", "O8 | -1.92 1.64 0.83 | -0.02 0.01 0.02 | 0.00 0.00 | -1.37 -1.37", "Zr1 | -0.21 2.75 1.59 | 0.00 0.00 0.00 | 0.00 0.00 | 2.75 2.74", "O9 | -1.42 -1.05 2.78 | 0.00 0.00 0.00 | 0.00 0.00 | -1.39 -1.40", "O10 | -0.73 1.62 3.36 | 0.00 0.00 -0.01 | 0.00 0.00 | -1.38 -1.38", "Zr2 | -2.84 -0.04 1.56 | 0.00 0.00 0.00 | 0.00 0.00 | 2.74 2.74", "Zr3 | 2.47 -0.09 -3.59 | -0.01 0.03 0.07 | 0.01 0.00 | 2.74 2.74", "Hf1 | -2.52 2.64 -0.93 | 0.04 -0.05 -0.04 | 0.01 0.00 | 2.78 2.79", "Hf2 | 2.80 2.68 -0.98 | -0.02 -0.08 -0.02 | 0.00 0.00 | 2.79 2.79"]}, "curves_in_HSE06": {"columns": "x | Q in u½Å | the cell's energy in eV above its own minimum, of Ti_Hf–H_i(+2) | of Ti_Hf–H_i(+1). Brackets mark a point that the curve leaves out, as one charge's electrons are changing their state there or before it, and a dash one that wasn't obtained.", "points": ["-1.44 | -4.13 | 2.625 | (7.684)", "-1.10 | -3.14 | 1.425 | 5.762", "-0.75 | -2.14 | 0.623 | 3.973", "-0.39 | -1.11 | 0.159 | 2.484", "0.00 | 0.00 | 0.000 | 1.280", "0.25 | 0.72 | 0.059 | 0.720", "0.50 | 1.43 | 0.227 | 0.321", "0.75 | 2.15 | 0.482 | 0.081", "1.00 | 2.86 | (0.760) | 0.000", "1.33 | 3.80 | (0.891) | 0.146", "1.66 | 4.76 | – | 0.615", "1.99 | 5.68 | – | 1.424", "2.30 | 6.59 | – | 2.636"]}, "host_crystal": {"primitive_cell_Å": ["0.0000 5.0511 0.0000", "-0.0077 0.0000 5.0781", "5.2654 0.0000 -0.0080"], "supercell_matrix": [[-2, 1, -1], [1, -2, -1], [-1, -2, 1]], "nearest_image_Å": 12.5, "means_over_directions_in_r²SCAN": {"optical_permittivity": 4.88, "static_permittivity": 23.6, "mean_longitudinal_optical_phonon_meV": 83}, "masses_of_one_band_and_valley_in_HSE06": {"electron": {"density_of_states": 1.8, "harmonic_mean": 1.8}, "hole": {"density_of_states": 2.5, "harmonic_mean": 1.7}}}, "notes_on_the_results": {"notes_with_values_in_HSE06_unless_they_name_another_method": ["The search for starts, in HSE06 or r²SCAN, met a state well under its own lowest Ti_Hf–H_i(+2), at this charge or another, in which the host had rearranged further or another defect had formed. That state wasn't taken as a start.", "In r²SCAN the level lies outside the gap, so one of the two charges would give up its carrier to a band.", "With no defect, this host traps two holes in HSE06 as an O–O bond, and this level is little deeper than that, if at all. "]}, "run_times": ["HSE06 relaxation and search for lower electronic states in our DFT code, 3 runs (145 atoms): 30 to 36 s each on one H100.", "HSE06 in our DFT code: both charges' relaxations, the points of both curves, and the searches for lower electronic states (145 atoms): 230 s on one H100.", "HSE06 relaxation of the perfect supercell, and band edges in the primitive cell, in our DFT code (144 atoms): 24 s on one H200.", "HSE06 electron–phonon couplings with the band edges in our DFT code (145 atoms): 113 s on one H100.", "DD-r²SCAN in our DFT code: both charges' relaxations, the points of both curves, and the searches for lower electronic states (145 atoms): 369 s on one H100.", "DD-r²SCAN relaxation of the perfect supercell, and band edges in the primitive cell, in our DFT code (144 atoms): 24 s on one H200.", "HISS in our DFT code: both charges' relaxations, the points of both curves, and the searches for lower electronic states (145 atoms): 345 s on one H100.", "HISS relaxation of the perfect supercell, and band edges in the primitive cell, in our DFT code (144 atoms): 34 s on one H200.", "r²SCAN in our DFT code: both charges' relaxations, the points of both curves, and the searches for lower electronic states (145 atoms): 1,973 s on 32 vCPUs (Intel Xeon Platinum 8375C).", "r²SCAN relaxation of the perfect supercell, and band edges in the primitive cell, in our DFT code (144 atoms): 17 s on 32 vCPUs (AMD EPYC)."]}